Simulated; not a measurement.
{"title": "The residual resistivity of Ru2Al3 (Os2Al3 type) with Al on sites of Ru, 6.0 for each 100 of all its sites, which is 15% of its Ru sites", "composition, at.%": {"Al": 66.0, "Ru": 34.0}, "the perfect crystal": "Ru2Al3 (Os2Al3 type), I4/mmm (139)", "series": ["The residual resistivity of Ru2Al3 (Os2Al3 type) with Al on sites of Ru", "The residual resistivity of Ru2Al3 (Os2Al3 type) with defects, about 6 for each 100 of all the crystal's sites", "The residual resistivity of aluminides with Al on sites of the other element, about 6 for each 100 of all the crystal's sites"], "method": "The Kubo–Greenwood formula, summed by our own script on the levels and velocities of plane-wave PAW DFT in VASP 6.6.1, in r²SCAN, PBEsol and LDA, all on structures that PBEsol relaxed at 400 eV on 2×2×2 k-points. Each method has one self-consistent run on each cell, on 8 other inequivalent k-points, at 400 eV, with a Gaussian smearing of 0.1 eV and the PBE PAW datasets Al and Ru. The runs have no spin, and no moments were tried. A periodic cell conducts perfectly by itself, so each one's conductivity, as a mean over directions, was summed with an added scattering rate η of 0.1 to 0.5 eV (a Lorentzian's half width), and fitted to 1/(ρ + aη) + cη. The result is the cells' mean ρ, and the extrapolation is our own. The atoms are at rest, so it leaves out phonons, as well as grain boundaries, surfaces, spin–orbit coupling and localisation beyond the cell.", "structures found by": "Three supercells of different shapes each had 120 Al and 80 Ru sites. In each, 12 random Ru atoms were replaced by Al. Each cell was shaken and relaxed on the learned potential PET-MAD, and PBEsol then relaxed its atoms and its cell. The disorder is frozen in, and wasn't annealed. We didn't calculate whether the crystal would hold so much, or would hold it in this form, so a real film may instead have other defects, clusters or a second phase.", "our tests": "We compared about 680 of our results with about 3 defects for each 100 sites, in PBEsol, with the dilute limit by another method and program, which they needn't match exactly. In hosts with ample carriers, about 530 defects with no spin gave a median of 0.99 times that limit, with four fifths between 0.78 and 1.22 times, and all between 0.3 and 2.5. Another 70 weak scatterers, whose limit is under 5 µΩ·cm, gave 0.8 to 2.3 times, and 34 that were run with spin 0.2 to 1.9. In semimetals and other hosts with few carriers, 46 gave 0.1 to 3.3 times. That leaves out the cases that we call unresolved and ten whose guests lay in another place, and no larger amount was compared. The functionals share these errors, so their spread is no bound on them.", "lab check": "This method narrowly passed its lab check on crystals. r²SCAN (or PBEsol, for three with moments) was off by a factor of 1.32 on average, where our limit for passing is 1.35, against the measured residual resistivities of 21 crystals with 2 to 26% of vacancies or solutes. It gave 0.6 to 1.3 times the measured value, but 3.5 times for one nitride whose perfect crystal is unstable. It put in the right order all ten pairs that differ only in amount, and whose measured values differ by over 20%. None had interstitials or exchanged atoms, and none was of NiAl, TiN, Ru, Mo, Rh or Ir.", "results": {"r²SCAN": {"the residual resistivity, in µΩ·cm": 196, "the same from each cell alone, µΩ·cm": [200, 193, 195], "the same from η of 0.2 to 0.6 eV, µΩ·cm": 205, "the same for the perfect crystal, which should give zero, µΩ·cm": 1.3, "states at the Fermi level, per eV and atom": 0.27, "the perfect crystal's states there": 0.24}, "PBEsol": {"the residual resistivity, in µΩ·cm": 193, "the same from each cell alone, µΩ·cm": [194, 191, 194], "the same from η of 0.2 to 0.6 eV, µΩ·cm": 203, "the same for the perfect crystal, which should give zero, µΩ·cm": 1.5, "states at the Fermi level, per eV and atom": 0.3, "the perfect crystal's states there": 0.26}, "LDA": {"the residual resistivity, in µΩ·cm": 192, "the same from each cell alone, µΩ·cm": [192, 190, 194], "the same from η of 0.2 to 0.6 eV, µΩ·cm": 202, "the same for the perfect crystal, which should give zero, µΩ·cm": 1.5, "states at the Fermi level, per eV and atom": 0.3, "the perfect crystal's states there": 0.26}}, "the methods' range, as % of their mean": 2, "the resistivity over the number of defects for each 100 of all the sites, µΩ·cm": {"r²SCAN": 33, "PBEsol": 32, "LDA": 32}, "each element's rough share of the states at the Fermi level within the atoms' spheres, in r²SCAN, %": {"Al": 16, "Ru": 84}, "the relaxed cells, in PBEsol": {"density, g/cm³": 6.29, "the perfect crystal's density, g/cm³": 6.97, "swelling over the perfect crystal with as many sites, % by volume (unsure by 0.5 points or more)": 2.2, "the largest principal strain of any cell against the perfect crystal, at equal volumes, % (unsure by up to 2 points)": 0.6, "rms move of the atoms from their sites, Å": 0.11, "shortest and typical distance from an atom of the first element to the nearest of the second, Å": {"Ru–Ru": [2.99, 3.06], "Ru–Al": [2.46, 2.51], "Al–Al": [2.57, 2.66]}}, "the first cell": {"vectors, Å": [[12.378, -6.175, 0.005], [-6.185, -12.343, 0.005], [-0.002, 0.007, -14.42]], "atoms, Å": [["Al", 4.76, -17.05, -7.14], ["Al", 4.72, -16.96, -10.04], ["Al", 4.65, -16.93, -4.41], ["Al", -1.55, -13.9, -7.19], ["Al", -1.55, -13.89, -9.92], ["Al", -1.6, -13.95, -4.47], ["Al", -1.58, -13.94, -12.98], ["Al", 1.46, -13.8, -7.15], ["Al", 1.53, -13.87, -10.05], ["Al", 1.59, -13.92, -4.43], ["Al", 3.02, -15.48, -0.04], ["Al", 3.14, -15.38, -2.75], ["Al", 3.1, -15.44, -11.66], ["Al", 3.04, -15.48, -8.54], ["Al", 4.74, -13.82, -7.17], ["Al", 4.66, -13.91, -9.99], ["Al", 4.64, -13.92, -4.49], ["Al", 4.78, -13.88, -13.04], ["Al", 6.33, -15.53, -0.07], ["Al", 6.19, -15.41, -2.82], ["Al", 6.26, -15.5, -11.58], ["Al", 7.66, -13.79, -7.16], ["Al", 7.73, -13.89, -10.06], ["Al", 7.79, -13.94, -4.44], ["Al", -4.71, -10.91, -7.13], ["Al", -4.65, -10.84, -10.0], ["Al", -4.61, -10.79, -4.4], ["Al", -3.16, -12.28, -0.07], ["Al", -3.08, -12.39, -2.83], ["Al", -3.15, -12.35, -11.57], ["Al", -1.46, -10.92, -7.15], ["Al", -1.56, -10.88, -10.02], ["Al", -1.58, -10.79, -4.44], ["Al", -0.07, -12.4, -14.39], ["Al", -0.11, -12.47, -2.9], ["Al", 0.05, -12.29, -11.58], ["Al", 1.44, -10.92, -7.25], ["Al", 1.58, -10.76, -9.93], ["Al", 1.54, -10.83, -4.43], ["Al", 1.42, -10.87, -1.39], ["Al", 2.99, -12.45, -14.33], ["Al", 3.16, -12.4, -2.87], ["Al", 3.06, -12.32, -11.59], ["Al", 4.66, -10.95, -7.28], ["Al", 4.65, -10.79, -9.94], ["Al", 4.63, -10.73, -4.44], ["Al", 4.8, -10.92, -1.32], ["Al", 6.47, -12.38, -14.4], ["Al", 6.26, -12.44, -2.89], ["Al", 6.24, -12.27, -11.56], ["Al", 7.84, -10.92, -7.26], ["Al", 7.74, -10.77, -9.96], ["Al", 7.8, -10.84, -4.34], ["Al", -3.1, -9.27, -0.01], ["Al", -3.05, -9.26, -2.78], ["Al", -3.09, -9.28, -11.68], ["Al", -3.06, -9.25, -8.56], ["Al", -1.46, -7.6, -7.18], ["Al", -1.53, -7.7, -10.07], ["Al", -1.57, -7.72, -4.47], ["Al", -0.25, -9.3, -14.36], ["Al", -0.07, -9.22, -2.9], ["Al", -0.08, -9.35, -11.54], ["Al", 1.42, -7.57, -7.27], ["Al", 1.54, -7.75, -9.96], ["Al", 1.5, -7.65, -4.4], ["Al", 1.5, -7.77, -12.93], ["Al", 1.48, -7.57, -1.41], ["Al", 3.22, -9.25, -14.37], ["Al", 3.1, -9.31, -2.72], ["Al", 3.17, -9.35, -11.6], ["Al", 2.98, -9.21, -5.95], ["Al", 4.65, -7.54, -7.29], ["Al", 4.66, -7.76, -9.98], ["Al", 4.61, -7.77, -4.36], ["Al", 6.29, -9.12, -14.35], ["Al", 6.22, -9.19, -2.76], ["Al", 6.19, -9.25, -11.64], ["Al", 6.35, -9.21, -5.87], ["Al", 7.86, -7.56, -7.27], ["Al", 7.74, -7.69, -9.99], ["Al", 7.83, -7.61, -4.34], ["Al", 9.16, -9.35, -0.05], ["Al", 9.28, -9.21, -2.78], ["Al", 9.22, -9.27, -11.53], ["Al", 10.84, -7.7, -7.18], ["Al", 10.8, -7.67, -9.9], ["Al", 10.8, -7.73, -4.43], ["Al", 10.71, -7.71, -13.06], ["Al", 9.28, -12.34, -14.41], ["Al", -3.08, -6.2, -2.8], ["Al", 9.28, -12.32, -11.6], ["Al", -1.56, -4.61, -7.21], ["Al", -1.59, -4.58, -9.98], ["Al", -1.61, -4.56, -4.44], ["Al", -0.26, -6.07, 0.0], ["Al", -0.13, -6.07, -2.88], ["Al", -0.07, -6.08, -11.53], ["Al", 1.52, -4.63, -7.2], ["Al", 1.53, -4.61, -9.91], ["Al", 1.55, -4.64, -4.44], ["Al", 1.55, -4.54, -13.01], ["Al", 3.33, -6.11, -0.01], ["Al", 3.16, -6.12, -2.86], ["Al", 3.16, -6.16, -11.52], ["Al", 4.64, -4.64, -7.2], ["Al", 4.66, -4.6, -9.97], ["Al", 4.66, -4.62, -4.44], ["Al", 6.21, -6.15, 0.0], ["Al", 6.18, -6.17, -2.82], ["Al", 6.17, -6.18, -11.62], ["Al", 7.61, -4.72, -7.13], ["Al", 7.67, -4.65, -10.04], ["Al", 7.75, -4.61, -4.4], ["Al", 9.18, -6.04, -0.06], ["Al", 9.34, -6.12, -2.78], ["Al", 9.27, -6.07, -11.56], ["Al", -0.02, -3.06, -0.1], ["Al", -0.02, -3.08, -2.79], ["Al", -0.05, -3.0, -11.53], ["Al", 1.53, -1.54, -7.18], ["Al", 1.54, -1.54, -9.95], ["Al", 1.55, -1.58, -4.4], ["Al", 3.1, -3.11, -0.12], ["Al", 3.07, -3.13, -2.8], ["Al", 3.11, -3.07, -11.48], ["Al", 6.26, -3.17, -0.06], ["Al", 0.0, -15.4, -2.83], ["Al", 6.21, -3.11, -11.56], ["Al", -6.09, -12.28, -0.07], ["Al", 12.37, -6.19, -2.82], ["Al", 0.03, -0.03, -11.63], ["Ru", 4.68, -16.97, -12.91], ["Ru", 4.67, -16.94, -1.5], ["Ru", -1.54, -13.9, -1.44], ["Ru", 1.48, -13.88, -12.88], ["Ru", 1.55, -13.8, -1.53], ["Ru", 3.1, -15.42, -5.84], ["Ru", 4.68, -13.79, -1.4], ["Ru", 6.21, -15.43, -5.71], ["Ru", 6.25, -15.43, -8.72], ["Ru", 7.72, -13.91, -12.86], ["Ru", 7.76, -13.9, -1.53], ["Ru", -4.63, -10.84, -12.92], ["Ru", -4.6, -10.8, -1.59], ["Ru", -3.09, -12.36, -5.69], ["Ru", -3.1, -12.31, -8.71], ["Ru", -1.56, -10.88, -12.88], ["Ru", -1.46, -10.83, -1.56], ["Ru", 0.01, -12.36, -5.63], ["Ru", 0.0, -12.36, -8.74], ["Ru", 1.54, -10.73, -13.03], ["Ru", 3.1, -12.3, -5.69], ["Ru", 3.09, -12.4, -8.73], ["Ru", 4.66, -10.88, -12.99], ["Ru", 6.19, -12.27, -5.64], ["Ru", 6.2, -12.36, -8.75], ["Ru", 7.73, -10.78, -12.89], ["Ru", 7.67, -10.8, -1.57], ["Ru", -3.07, -9.26, -5.85], ["Ru", -1.49, -7.69, -12.86], ["Ru", -1.5, -7.71, -1.51], ["Ru", 0.07, -9.26, -5.69], ["Ru", -0.07, -9.27, -8.73], ["Ru", 3.09, -9.26, -8.58], ["Ru", 4.61, -7.72, -12.88], ["Ru", 4.62, -7.74, -1.5], ["Ru", 6.19, -9.25, -8.58], ["Ru", 7.82, -7.68, -12.87], ["Ru", 7.75, -7.68, -1.52], ["Ru", 9.18, -9.24, -5.69], ["Ru", 9.26, -9.23, -8.7], ["Ru", 10.81, -7.68, -1.39], ["Ru", 9.28, -12.34, -5.7], ["Ru", -3.09, -6.24, -8.76], ["Ru", -1.56, -4.52, -12.87], ["Ru", -1.59, -4.59, -1.52], ["Ru", -0.02, -6.14, -5.67], ["Ru", -0.03, -6.15, -8.76], ["Ru", 1.53, -4.78, -1.41], ["Ru", 3.1, -6.25, -5.67], ["Ru", 3.08, -6.17, -8.74], ["Ru", 4.62, -4.57, -12.87], ["Ru", 4.66, -4.62, -1.54], ["Ru", 6.17, -6.26, -5.65], ["Ru", 6.2, -6.16, -8.73], ["Ru", 7.73, -4.6, -12.9], ["Ru", 7.73, -4.6, -1.58], ["Ru", 9.29, -6.14, -5.69], ["Ru", 9.3, -6.03, -8.74], ["Ru", -0.02, -3.09, -5.68], ["Ru", -0.02, -3.06, -8.71], ["Ru", 1.59, -1.63, -12.9], ["Ru", 1.55, -1.58, -1.52], ["Ru", 3.07, -3.12, -5.71], ["Ru", 3.09, -3.09, -8.7], ["Ru", 6.2, -3.09, -5.7], ["Ru", 0.07, -15.42, -8.72], ["Ru", 0.0, -0.03, -5.63], ["Ru", -6.18, -12.33, -8.7]]}, "run_times": ["relaxations with the learned potential PET-MAD, and not DFT, 4 runs (200 atoms): 22 to 33 s each on 4 vCPUs (AMD EPYC, Intel Xeon).", "PBEsol relaxation, in VASP, 4 runs (200 atoms): 386 to 1,348 s each on 32 vCPUs (AMD EPYC, Intel Xeon).", "r²SCAN single point with optical matrix elements, in VASP, 6 runs (200 atoms): 910 to 1,759 s each on 32 vCPUs (AMD EPYC, Intel Xeon).", "PBEsol single point with optical matrix elements, in VASP, 6 runs (200 atoms): 976 to 1,350 s each on 32 vCPUs (AMD EPYC).", "LDA single point with optical matrix elements, in VASP, 6 runs (200 atoms): 721 to 1,237 s each on 32 vCPUs (AMD EPYC)."]}